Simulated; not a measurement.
{"series": "Ions by the loss of H from SiHX2, in the gas", "what_changes": "the ligand X", "about": "These values are gathered from the members' own records, and the series may have further members that aren't given here. A pair of members is compared in the methods that have both. The methods disagree on it if two put it in opposite orders, each by more than any stated margin, and it's otherwise too close to tell if one is within that margin. Signs are counted likewise. A percentage is null where the mean size is within the margin. Agreement between methods doesn't show that they're right.", "quantities": [{"quantity": "the threshold at 0 K of dissociative attachment, with the electron on what is lost, in eV", "methods_and_checks": ["A threshold is the least energy that an electron has to bring for the parts at rest, with no barrier or resonance calculated, and a negative one means that the step gives out energy. Single points in PySCF, in a triple-zeta basis with diffuse functions (quadruple zeta for CCSD(T)), on ωB97X-D3(BJ) structures, with a shared spin–orbit shift and, unless the value is vertical, zero-point energy. A member may never have been made. Each ion has the lowest form that any start reached. Other isomers weren't searched for, and may lie lower. Thresholds of attachment aren't checked against measurements."], "members": [{"member": "e⁻ + SiHMe2 → SiMe2 + H⁻ (X = Me)", "ωB97M-V": 1.91, "PBE0-D3(BJ)": 2.31, "r²SCAN-D4": 2.37, "B2GP-PLYP-D3(BJ)": 2.3, "CCSD(T)": 2.06}, {"member": "e⁻ + SiHEt2 → SiEt2 + H⁻ (X = Et)", "ωB97M-V": 1.91, "PBE0-D3(BJ)": 2.29, "r²SCAN-D4": 2.35, "B2GP-PLYP-D3(BJ)": 2.29, "CCSD(T)": 2.06}, {"member": "e⁻ + SiH(SiH3)2 → Si(SiH3)2 + H⁻ (X = SiH3, silyl)", "ωB97M-V": 2.19, "PBE0-D3(BJ)": 2.55, "r²SCAN-D4": 2.61, "B2GP-PLYP-D3(BJ)": 2.57, "CCSD(T)": 2.35}, {"member": "e⁻ + SiHF2 → SiF2 + H⁻ (X = F)", "ωB97M-V": 0.79, "PBE0-D3(BJ)": 1.24, "r²SCAN-D4": 1.32, "B2GP-PLYP-D3(BJ)": 1.24, "CCSD(T)": 1.01}, {"member": "e⁻ + SiHCl2 → SiCl2 + H⁻ (X = Cl)", "ωB97M-V": 1.08, "PBE0-D3(BJ)": 1.48, "r²SCAN-D4": 1.53, "B2GP-PLYP-D3(BJ)": 1.48, "CCSD(T)": 1.26}, {"member": "e⁻ + SiHBr2 → SiBr2 + H⁻ (X = Br)", "ωB97M-V": 1.12, "PBE0-D3(BJ)": 1.49, "r²SCAN-D4": 1.53, "B2GP-PLYP-D3(BJ)": 1.5, "CCSD(T)": 1.29}, {"member": "e⁻ + SiHI2 → SiI2 + H⁻ (X = I)", "ωB97M-V": 1.24, "PBE0-D3(BJ)": 1.57, "r²SCAN-D4": 1.6, "B2GP-PLYP-D3(BJ)": 1.58, "CCSD(T)": 1.38}, {"member": "e⁻ + SiH(NH2)2 → Si(NH2)2 + H⁻ (X = NH2, amido)", "ωB97M-V": 0.8, "PBE0-D3(BJ)": 1.19, "r²SCAN-D4": 1.22, "B2GP-PLYP-D3(BJ)": 1.18, "CCSD(T)": 0.96}, {"member": "e⁻ + SiH(NHtBu)2 → Si(NHtBu)2 + H⁻ (X = NHtBu, tert-butylamido)", "ωB97M-V": 0.82, "PBE0-D3(BJ)": 1.19, "r²SCAN-D4": 1.22, "B2GP-PLYP-D3(BJ)": 1.18}, {"member": "e⁻ + SiH(NMe2)2 → Si(NMe2)2 + H⁻ (X = NMe2, dimethylamido)", "ωB97M-V": 0.97, "PBE0-D3(BJ)": 1.34, "r²SCAN-D4": 1.37, "B2GP-PLYP-D3(BJ)": 1.32, "CCSD(T)": 1.1}, {"member": "e⁻ + SiH(NEt2)2 → Si(NEt2)2 + H⁻ (X = NEt2, diethylamido)", "ωB97M-V": 1.02, "PBE0-D3(BJ)": 1.38, "r²SCAN-D4": 1.41, "B2GP-PLYP-D3(BJ)": 1.37}, {"member": "e⁻ + SiH(OH)2 → Si(OH)2 + H⁻ (X = OH, hydroxo)", "ωB97M-V": 0.79, "PBE0-D3(BJ)": 1.21, "r²SCAN-D4": 1.27, "B2GP-PLYP-D3(BJ)": 1.2, "CCSD(T)": 0.98}, {"member": "e⁻ + SiH(OMe)2 → Si(OMe)2 + H⁻ (X = OMe, methoxo)", "ωB97M-V": 0.79, "PBE0-D3(BJ)": 1.19, "r²SCAN-D4": 1.24, "B2GP-PLYP-D3(BJ)": 1.19, "CCSD(T)": 0.96}, {"member": "e⁻ + SiH(OEt)2 → Si(OEt)2 + H⁻ (X = OEt, ethoxo)", "ωB97M-V": 0.79, "PBE0-D3(BJ)": 1.2, "r²SCAN-D4": 1.25, "B2GP-PLYP-D3(BJ)": 1.19, "CCSD(T)": 0.96}], "agreement": {"margin": 0.05, "all methods": {"on_each_member's_sign": {"agree": 14, "disagree": 0}, "on_each_pair's_order": {"agree": 72, "disagree": 0, "too_close_to_tell": 19}}, "PBE0-D3(BJ) against ωB97M-V": {"on_each_member's_sign": {"agree": 14, "disagree": 0}, "on_each_pair's_order": {"agree": 73, "disagree": 0, "too_close_to_tell": 18}, "mean_difference": 0.386, "mean_absolute_difference_as_percent_of_the_mean_size": 33.4, "mean_absolute_difference_in_changes_between_members_as_percent_of_their_mean_size": 6.8}, "r²SCAN-D4 against ωB97M-V": {"on_each_member's_sign": {"agree": 14, "disagree": 0}, "on_each_pair's_order": {"agree": 72, "disagree": 0, "too_close_to_tell": 19}, "mean_difference": 0.434, "mean_absolute_difference_as_percent_of_the_mean_size": 37.4, "mean_absolute_difference_in_changes_between_members_as_percent_of_their_mean_size": 9.7}, "B2GP-PLYP-D3(BJ) against ωB97M-V": {"on_each_member's_sign": {"agree": 14, "disagree": 0}, "on_each_pair's_order": {"agree": 73, "disagree": 0, "too_close_to_tell": 18}, "mean_difference": 0.384, "mean_absolute_difference_as_percent_of_the_mean_size": 33.1, "mean_absolute_difference_in_changes_between_members_as_percent_of_their_mean_size": 6.4}, "CCSD(T) against ωB97M-V": {"on_each_member's_sign": {"agree": 12, "disagree": 0}, "on_each_pair's_order": {"agree": 54, "disagree": 0, "too_close_to_tell": 12}, "mean_difference": 0.166, "mean_absolute_difference_as_percent_of_the_mean_size": 13.8, "mean_absolute_difference_in_changes_between_members_as_percent_of_their_mean_size": 4.9}}}, {"quantity": "the threshold at 0 K of dissociative ionisation, in eV", "methods_and_checks": ["A threshold is the least energy that an electron has to bring for the parts at rest, with no barrier or resonance calculated, and a negative one means that the step gives out energy. Single points in PySCF, in a triple-zeta basis with diffuse functions (quadruple zeta for CCSD(T)), on ωB97X-D3(BJ) structures, with a shared spin–orbit shift and, unless the value is vertical, zero-point energy. A member may never have been made. Each ion has the lowest form that any start reached. Other isomers weren't searched for, and may lie lower. The check that follows covers only the members that are marked as within it. On 16 measured thresholds of dissociative ionisation (of halomethanes, three hydrides and three carbonyls), ωB97M-V is off by a mean of 0.25 eV (2.1%), which passes the limit of 3% that was set beforehand, as do its trends."], "members": [{"member": "e⁻ + SiHMe2 → SiMe2⁺ + H + 2 e⁻ (X = Me)", "ωB97M-V": 10.42, "PBE0-D3(BJ)": 10.45, "r²SCAN-D4": 10.52, "B2GP-PLYP-D3(BJ)": 10.45, "CCSD(T)": 10.63}, {"member": "e⁻ + SiHEt2 → SiEt2⁺ + H + 2 e⁻ (X = Et)", "ωB97M-V": 10.21, "PBE0-D3(BJ)": 10.18, "r²SCAN-D4": 10.25, "B2GP-PLYP-D3(BJ)": 10.26, "CCSD(T)": 10.42}, {"member": "e⁻ + SiH(SiH3)2 → Si(SiH3)2⁺ + H + 2 e⁻ (X = SiH3, silyl)", "ωB97M-V": 10.8, "PBE0-D3(BJ)": 10.85, "r²SCAN-D4": 10.98, "B2GP-PLYP-D3(BJ)": 10.79, "CCSD(T)": 10.96}, {"member": "e⁻ + SiHF2 → SiF2⁺ + H + 2 e⁻ (X = F)", "ωB97M-V": 12.35, "PBE0-D3(BJ)": 12.44, "r²SCAN-D4": 12.44, "B2GP-PLYP-D3(BJ)": 12.39, "CCSD(T)": 12.5}, {"member": "e⁻ + SiHCl2 → SiCl2⁺ + H + 2 e⁻ (X = Cl)", "ωB97M-V": 11.47, "PBE0-D3(BJ)": 11.52, "r²SCAN-D4": 11.54, "B2GP-PLYP-D3(BJ)": 11.49, "CCSD(T)": 11.61}, {"member": "e⁻ + SiHBr2 → SiBr2⁺ + H + 2 e⁻ (X = Br)", "ωB97M-V": 11.16, "PBE0-D3(BJ)": 11.18, "r²SCAN-D4": 11.21, "B2GP-PLYP-D3(BJ)": 11.15, "CCSD(T)": 11.27}, {"member": "e⁻ + SiHI2 → SiI2⁺ + H + 2 e⁻ (X = I)", "ωB97M-V": 10.76, "PBE0-D3(BJ)": 10.73, "r²SCAN-D4": 10.74, "B2GP-PLYP-D3(BJ)": 10.67, "CCSD(T)": 10.78}, {"member": "e⁻ + SiH(NH2)2 → Si(NH2)2⁺ + H + 2 e⁻ (X = NH2, amido)", "ωB97M-V": 9.85, "PBE0-D3(BJ)": 9.86, "r²SCAN-D4": 9.87, "B2GP-PLYP-D3(BJ)": 9.83, "CCSD(T)": 9.96}, {"member": "e⁻ + SiH(NHtBu)2 → Si(NHtBu)2⁺ + H + 2 e⁻ (X = NHtBu, tert-butylamido)", "ωB97M-V": 9.03, "PBE0-D3(BJ)": 8.96, "r²SCAN-D4": 8.99, "B2GP-PLYP-D3(BJ)": 8.97}, {"member": "e⁻ + SiH(NMe2)2 → Si(NMe2)2⁺ + H + 2 e⁻ (X = NMe2, dimethylamido)", "ωB97M-V": 9.29, "PBE0-D3(BJ)": 9.27, "r²SCAN-D4": 9.28, "B2GP-PLYP-D3(BJ)": 9.21, "CCSD(T)": 9.35}, {"member": "e⁻ + SiH(NEt2)2 → Si(NEt2)2⁺ + H + 2 e⁻ (X = NEt2, diethylamido)", "ωB97M-V": 8.97, "PBE0-D3(BJ)": 8.9, "r²SCAN-D4": 8.92, "B2GP-PLYP-D3(BJ)": 8.91}, {"member": "e⁻ + SiH(OH)2 → Si(OH)2⁺ + H + 2 e⁻ (X = OH, hydroxo)", "ωB97M-V": 10.67, "PBE0-D3(BJ)": 10.74, "r²SCAN-D4": 10.74, "B2GP-PLYP-D3(BJ)": 10.7, "CCSD(T)": 10.84}, {"member": "e⁻ + SiH(OMe)2 → Si(OMe)2⁺ + H + 2 e⁻ (X = OMe, methoxo)", "ωB97M-V": 10.15, "PBE0-D3(BJ)": 10.2, "r²SCAN-D4": 10.19, "B2GP-PLYP-D3(BJ)": 10.12, "CCSD(T)": 10.28}, {"member": "e⁻ + SiH(OEt)2 → Si(OEt)2⁺ + H + 2 e⁻ (X = OEt, ethoxo)", "ωB97M-V": 9.93, "PBE0-D3(BJ)": 9.94, "r²SCAN-D4": 9.94, "B2GP-PLYP-D3(BJ)": 9.91, "CCSD(T)": 10.08}], "agreement": {"margin": 0.05, "all methods": {"on_each_member's_sign": {"agree": 14, "disagree": 0}, "on_each_pair's_order": {"agree": 88, "disagree": 1, "too_close_to_tell": 2}}, "PBE0-D3(BJ) against ωB97M-V": {"on_each_member's_sign": {"agree": 14, "disagree": 0}, "on_each_pair's_order": {"agree": 88, "disagree": 0, "too_close_to_tell": 3}, "mean_difference": 0.0114, "mean_absolute_difference_as_percent_of_the_mean_size": 0.4, "mean_absolute_difference_in_changes_between_members_as_percent_of_their_mean_size": 5.3}, "r²SCAN-D4 against ωB97M-V": {"on_each_member's_sign": {"agree": 14, "disagree": 0}, "on_each_pair's_order": {"agree": 89, "disagree": 0, "too_close_to_tell": 2}, "mean_difference": 0.0393, "mean_absolute_difference_as_percent_of_the_mean_size": 0.5, "mean_absolute_difference_in_changes_between_members_as_percent_of_their_mean_size": 6.5}, "B2GP-PLYP-D3(BJ) against ωB97M-V": {"on_each_member's_sign": {"agree": 14, "disagree": 0}, "on_each_pair's_order": {"agree": 89, "disagree": 0, "too_close_to_tell": 2}, "mean_difference": -0.015, "mean_absolute_difference_as_percent_of_the_mean_size": 0.4, "mean_absolute_difference_in_changes_between_members_as_percent_of_their_mean_size": 4.9}, "CCSD(T) against ωB97M-V": {"on_each_member's_sign": {"agree": 12, "disagree": 0}, "on_each_pair's_order": {"agree": 64, "disagree": 1, "too_close_to_tell": 1}, "mean_difference": 0.135, "mean_absolute_difference_as_percent_of_the_mean_size": 1.3, "mean_absolute_difference_in_changes_between_members_as_percent_of_their_mean_size": 6.7}}}, {"quantity": "the threshold at 0 K of dissociative attachment, with the electron on what remains, in eV", "methods_and_checks": ["A threshold is the least energy that an electron has to bring for the parts at rest, with no barrier or resonance calculated, and a negative one means that the step gives out energy. Single points in PySCF, in a triple-zeta basis with diffuse functions (quadruple zeta for CCSD(T)), on ωB97X-D3(BJ) structures, with a shared spin–orbit shift and, unless the value is vertical, zero-point energy. A member may never have been made. Each ion has the lowest form that any start reached. Other isomers weren't searched for, and may lie lower. Thresholds of attachment aren't checked against measurements."], "members": [{"member": "e⁻ + SiHMe2 → SiMe2⁻ + H (X = Me)", "ωB97M-V": 2.35, "PBE0-D3(BJ)": 2.34, "r²SCAN-D4": 2.38, "B2GP-PLYP-D3(BJ)": 2.4, "CCSD(T)": 2.34}, {"member": "e⁻ + SiHEt2 → SiEt2⁻ + H (X = Et)", "ωB97M-V": 2.24, "PBE0-D3(BJ)": 2.23, "r²SCAN-D4": 2.26, "B2GP-PLYP-D3(BJ)": 2.29, "CCSD(T)": 2.22}, {"member": "e⁻ + SiH(SiH3)2 → Si(SiH3)2⁻ + H (X = SiH3, silyl)", "ωB97M-V": 1.0, "PBE0-D3(BJ)": 0.96, "r²SCAN-D4": 0.99, "B2GP-PLYP-D3(BJ)": 1.08, "CCSD(T)": 1.03}, {"member": "e⁻ + SiHF2 → SiF2⁻ + H (X = F)", "ωB97M-V": 1.36, "PBE0-D3(BJ)": 1.37, "r²SCAN-D4": 1.5, "B2GP-PLYP-D3(BJ)": 1.48, "CCSD(T)": 1.48}, {"member": "e⁻ + SiHCl2 → SiCl2⁻ + H (X = Cl)", "ωB97M-V": 0.77, "PBE0-D3(BJ)": 0.76, "r²SCAN-D4": 0.87, "B2GP-PLYP-D3(BJ)": 0.82, "CCSD(T)": 0.82}, {"member": "e⁻ + SiHBr2 → SiBr2⁻ + H (X = Br)", "ωB97M-V": 0.54, "PBE0-D3(BJ)": 0.53, "r²SCAN-D4": 0.63, "B2GP-PLYP-D3(BJ)": 0.58, "CCSD(T)": 0.56}, {"member": "e⁻ + SiHI2 → SiI2⁻ + H (X = I)", "ωB97M-V": 0.29, "PBE0-D3(BJ)": 0.29, "r²SCAN-D4": 0.37, "B2GP-PLYP-D3(BJ)": 0.34, "CCSD(T)": 0.32}, {"member": "e⁻ + SiH(OEt)2 → Si(OEt)2⁻ + H (X = OEt, ethoxo)", "ωB97M-V": 1.87, "PBE0-D3(BJ)": 1.87, "r²SCAN-D4": 1.95, "B2GP-PLYP-D3(BJ)": 1.97, "CCSD(T)": 1.91}], "agreement": {"margin": 0.05, "all methods": {"on_each_member's_sign": {"agree": 8, "disagree": 0}, "on_each_pair's_order": {"agree": 28, "disagree": 0}}, "PBE0-D3(BJ) against ωB97M-V": {"on_each_member's_sign": {"agree": 8, "disagree": 0}, "on_each_pair's_order": {"agree": 28, "disagree": 0}, "mean_difference": -0.00875, "mean_absolute_difference_as_percent_of_the_mean_size": 0.9, "mean_absolute_difference_in_changes_between_members_as_percent_of_their_mean_size": 1.6}, "r²SCAN-D4 against ωB97M-V": {"on_each_member's_sign": {"agree": 8, "disagree": 0}, "on_each_pair's_order": {"agree": 28, "disagree": 0}, "mean_difference": 0.0662, "mean_absolute_difference_as_percent_of_the_mean_size": 5.3, "mean_absolute_difference_in_changes_between_members_as_percent_of_their_mean_size": 6.1}, "B2GP-PLYP-D3(BJ) against ωB97M-V": {"on_each_member's_sign": {"agree": 8, "disagree": 0}, "on_each_pair's_order": {"agree": 28, "disagree": 0}, "mean_difference": 0.0675, "mean_absolute_difference_as_percent_of_the_mean_size": 5.2, "mean_absolute_difference_in_changes_between_members_as_percent_of_their_mean_size": 3.4}, "CCSD(T) against ωB97M-V": {"on_each_member's_sign": {"agree": 8, "disagree": 0}, "on_each_pair's_order": {"agree": 28, "disagree": 0}, "mean_difference": 0.0325, "mean_absolute_difference_as_percent_of_the_mean_size": 3.1, "mean_absolute_difference_in_changes_between_members_as_percent_of_their_mean_size": 5.0}}}]}